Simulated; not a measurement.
{"formula": "Pt2B", "space_group": "P6_3/mmc", "property": "relaxed structure and ground state", "method": {"name": "PBEsol", "program": "VASP 6.6.1", "in_general": "The crystal is relaxed with density functional theory in VASP, a plane-wave PAW code, using PBEsol, a GGA functional, with spin. DFT starts from a learned potential's guess (PET-MAD or PET-OMat) where that lies near the starting structure, and from the starting structure too where the guess goes far. A few collinear magnetic orders are tried wherever a moment survives, and the relaxation keeps the starting symmetry unless such an order lowers it. All this is at 0 K, for perfectly ordered crystals, without zero-point energy, spin–orbit coupling, a Hubbard U or long-range dispersion forces. VASP gives the energies, forces and stresses, and our own optimiser moves the atoms and the cell, with the stress corrected for the finite cutoff."}, "structure": {"cell": {"a": 2.9, "c": 10.336}, "sites": [["Pt", "4f", "1/3", "2/3", 0.6153], ["B", "2c", "1/3", "2/3", 0.25]], "relaxed_in": "PBEsol", "starting_structure": "a calculated one from the Materials Project", "before_relaxation": {"space_group": "P6_3/mmc", "cell": {"a": 2.928, "c": 10.357}, "sites": [["Pt", "4f", "1/3", "2/3", 0.6162], ["B", "2c", "1/3", "2/3", 0.25]]}}, "values": {"volume_Å3_per_atom": 12.55, "density_g_per_cm3": 17.69, "formation_energy_eV_per_atom": -0.2, "band_gap_eV": 0.0, "magnetic_order": "none"}, "notes_on_the_results": {"notes": ["Relaxed Pt₂B: space group P6_3/mmc, 6 atoms in the primitive cell, 12.55 Å³ per atom, 17.69 g/cm³", "Neighbours: Pt has 3 B at 2.18 Å and 10 Pt (1 at 2.78, 6 at 2.90 and 3 at 2.91 Å). B has 6 Pt at 2.18 Å [BPt₆ trigonal prism].", "Formation energy: −0.200 eV per atom, from fcc Pt (space group Fm-3m) and α-rhombohedral B (space group R-3m).", "Magnetism: no moments. No lower state came from starting with parallel spins.", "Band gap (PBEsol): none, so it is a metal. The density of states at the Fermi level, averaged over about 0.1 eV, is 0.65 per eV per atom."], "on_the_method": {"caveats": ["This is the hexagonal structure that was first published. A later study finds Pt₂B to be monoclinic."]}}, "run_times": {"this_calculation": ["VASP, PBEsol single point, 4 runs (6 atoms): from 10 s (363 k-points, light settings) to 20 s (784 k-points) on 16 vCPUs, summing to 65 s.", "The learned potential PET-OMat, finite-difference Hessian to precondition DFT's relaxation, 2 runs (6 atoms): 8 to 12 s each on 4 vCPUs (AMD EPYC).", "VASP, PBEsol relaxation, 2 runs (6 atoms, 4 steps): 49 s (300 k-points) and 96 s (784 k-points) on 16 vCPUs (AMD EPYC).", "VASP, PBEsol single point with band energies (6 atoms, 784 k-points, bands at 125 k-points): 51 s on 16 vCPUs (AMD EPYC).", "Together these used 71 vCPU-minutes."]}}